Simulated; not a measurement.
{"formula": "Y6Cu2Au", "space_group": "Immm", "property": "Bader charges", "method": {"name": "r²SCAN, with Bader's analysis of the density", "program": "our DFT code", "known_error": "In our tests on over 100 crystals, our DFT code's and VASP's mean charges of an element differed by 0.01 e in the median, and by about 0.3 e at most, in perchlorates, where our DFT code's match a calculation with all the electrons."}, "notes": ["Sites are numbered by element in the order of the structure's list, and are given only where an element's atoms differ by 0.05 e or more.", "A Bader charge is not an oxidation state: in a salt it's usually smaller, and in an alloy it also counts how the atoms share the space.", "Our own script averages the atoms' charges, and gives any maximum of the density on a bond between two like atoms of a non-metal or metalloid to those atoms.", "Electrons between the atoms, as in an electride, count as an atom's unless the density has a maximum there.", "The values leave out spin–orbit coupling."], "values": {"mean_charges_e": {"Y": 1.11, "Cu": -1.89, "Au": -2.86}, "charges_of_unlike_sites_e": {"Y1": 0.85, "Y2": 1.22, "Y3": 1.25, "Cu1": -1.85, "Cu2": -1.92, "Au1": -3.06, "Au2": -2.66}, "mean_basin_volumes_Å3": {"Y": 21.8, "Cu": 27.7, "Au": 42.5}}, "structure": {"cell": {"a": 9.529, "b": 9.752, "c": 9.844}, "sites": [["Y", "8l", 0, 0.3125, 0.2452], ["Y", "8m", 0.1984, 0, 0.1724], ["Y", "8n", 0.2756, 0.322, 0], ["Cu", "4g", 0, 0.144, 0], ["Cu", "4i", 0, 0, 0.3799], ["Au", "2b", 0, 0.5, 0.5], ["Au", "2d", 0.5, 0, 0.5]], "relaxed_in": "r²SCAN", "starting_structure": "a calculated one from the Alexandria database"}, "ground_state": {"method": "r²SCAN", "program": "our DFT code", "energy_above_hull_meV_per_atom": 45, "magnetic_order": "none"}, "run_times": {"this_property": ["Our DFT code, r²SCAN single point with Bader charges (18 atoms, 192 k-points): 36 s on 16 vCPUs (Intel Xeon)."]}}